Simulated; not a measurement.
{"material": "amorphous Zr₃₆Hf₂₆Al₂₃Y₁₅ oxide", "nominal_atomic_percent": {"Al": 8.19, "Hf": 9.25, "O": 64.41, "Y": 5.34, "Zr": 12.81}, "how_its_cells_were_made": "The learned potential PET-MAD-S 1.6 cooled 6 melts of about 101 atoms (starting temperature 4100 to 4500 K) at 90 to 99 K/ps, with its pressure corrected to DFT's, to 45% of their starting temperature, and then to 300 K in a few ps. VASP, in r²SCAN+rVV10 without spin, then relaxed each glass's atoms and volume at 0 K. Springs kept the hot anions from pairing. So fast a quench leaves more disorder than a real glass has, and the composition may really crystallise or unmix.", "cell": "Number 4 of 6. One cell's values scatter about the glass's.", "atoms_in_the_cell": {"Al": 9, "Hf": 9, "O": 65, "Y": 5, "Zr": 13}, "structure": {"method": "A learned potential's quench, last relaxed in r²SCAN+rVV10 by our DFT code.", "cubic_cell_side_angstrom": 10.961, "positions_angstrom": {"Al": [[8.48, 0.2, 4.91], [6.01, 10.03, 5.66], [2.45, 0.35, 0.28], [4.47, 8.05, 10.46], [1.57, 2.19, 4.33], [4.86, 1.57, 5.77], [0.66, 5.42, 2.47], [4.58, 5.03, 9.84], [4.97, 7.49, 4.95]], "Hf": [[9.28, 8.97, 7.04], [6.25, 5.51, 2.42], [9.66, 4.62, 8.62], [6.05, 0.62, 0.06], [4.11, 7.37, 7.63], [6.85, 6.15, 7.95], [8.4, 10.94, 1.76], [3.52, 4.68, 4.11], [2.69, 9.8, 4.99]], "O": [[1.37, 2.57, 6.05], [10.03, 1.28, 1.62], [4.87, 5.28, 8.12], [9.29, 2.77, 7.84], [10.61, 4.89, 6.72], [0.92, 8.97, 3.77], [6.51, 2.25, 9.73], [2.41, 10.07, 7.0], [8.17, 7.69, 8.05], [9.44, 0.82, 6.22], [5.57, 4.59, 0.24], [5.75, 6.92, 6.41], [10.49, 9.23, 9.33], [1.55, 4.79, 0.79], [9.48, 10.24, 3.72], [9.37, 3.36, 10.41], [7.99, 1.23, 3.59], [6.42, 10.59, 2.08], [5.75, 7.5, 9.19], [0.04, 7.02, 1.76], [9.53, 7.51, 5.56], [5.0, 6.09, 3.97], [5.84, 8.84, 4.27], [4.38, 10.95, 5.09], [1.39, 7.82, 10.61], [4.11, 1.63, 7.41], [2.33, 10.82, 9.56], [9.01, 3.57, 4.7], [1.61, 10.24, 1.43], [4.1, 1.04, 0.58], [7.77, 4.26, 1.91], [0.34, 8.58, 6.96], [1.65, 1.89, 0.6], [2.07, 6.83, 8.06], [1.95, 0.49, 4.03], [2.27, 6.17, 2.99], [2.24, 3.35, 3.21], [4.24, 3.12, 5.3], [7.82, 9.7, 5.68], [0.66, 4.0, 9.28], [2.66, 5.17, 5.89], [5.6, 9.39, 0.01], [9.87, 9.42, 1.51], [8.24, 7.85, 10.79], [7.74, 5.04, 9.41], [3.24, 3.92, 9.73], [5.95, 7.23, 1.58], [8.07, 5.08, 6.87], [5.11, 9.35, 7.06], [3.61, 8.48, 0.98], [3.34, 7.82, 5.72], [10.79, 5.87, 4.07], [7.47, 1.85, 1.14], [3.48, 8.86, 3.35], [7.86, 6.3, 3.62], [10.53, 4.02, 2.05], [3.57, 8.75, 9.05], [5.84, 10.92, 9.07], [10.82, 1.88, 3.97], [4.78, 4.05, 2.59], [6.5, 0.91, 6.05], [3.66, 6.44, 10.31], [10.5, 6.21, 9.73], [8.29, 10.24, 8.26], [7.9, 10.64, 10.8]], "Y": [[0.99, 6.62, 5.95], [9.7, 7.97, 3.36], [7.63, 1.24, 7.99], [3.02, 3.57, 7.35], [3.46, 3.26, 1.04]], "Zr": [[7.25, 9.05, 9.59], [1.41, 9.0, 8.68], [8.98, 2.8, 2.79], [5.25, 8.97, 2.19], [1.99, 8.11, 2.06], [1.64, 5.81, 9.92], [8.95, 5.57, 5.14], [0.29, 10.93, 2.85], [7.4, 3.6, 10.9], [10.19, 7.98, 10.89], [0.21, 3.21, 0.28], [4.0, 10.73, 8.21], [10.28, 2.67, 6.07]]}}, "density": {"method": "The volume that VASP's r²SCAN+rVV10 gave after the learned potential's quench.", "known_error": "It was 4% from the measured density (root mean square) in 45 oxide glasses and dense films.", "g_per_cm3": 5.7}, "thermal_conductivity": {"method": "Calculated by the harmonic theory of Allen and Feldman, in r²SCAN+rVV10 without spin, by our plane-wave PAW DFT code. That relaxed the cell's atoms again at its volume, to 0.003 eV/Å, and found its force constants by perturbation theory, at 500 eV and Γ. They were interpolated to 4×4×4 wavevectors, with the long-ranged forces of the Born charges. A mode's diffusivity sums its couplings to the others by the heat flux, and we gave that sum's delta function a Gaussian's standard deviation of 1.2 meV, which is four spacings of the lower half of the modes. The modes have Bose–Einstein statistics, and the structure is frozen at every temperature. Anharmonicity, the long free paths of sound waves, any electrons' heat and a film's interfaces are left out.", "known_error": "It usually reads low, and it failed its check on films. For about 55 bulk oxide glasses at room temperature, it gave a median 0.8 of the measured value, and 0.65 to 1.1 for eight in ten. About a quarter of those were measured as diffusivities, which we multiplied by our own heat capacities. For 19 oxide and nitride films the median was 0.8 too, but that range was 0.5 to 1.6, and it predicted the changes between one laboratory's films no better than assuming none. In–Zn and In–Ga–Zn oxides read 0.45 to 0.75, and no oxide of Hf or Zr could be checked. Other temperatures are nearly unchecked, and the cold values can be much lower still, as Si₃N₄'s was at 100 K.", "at_300_k_w_per_m_k": 0.839, "along_x_y_and_z_at_300_k_w_per_m_k": [0.868, 0.805, 0.845], "by_temperature_w_per_m_k": {"100 K": 0.397, "150 K": 0.561, "200 K": 0.684, "250 K": 0.774, "300 K": 0.839, "400 K": 0.922, "500 K": 0.969, "600 K": 0.997}}, "dielectric_response": {"method": "Perturbation theory in r²SCAN+rVV10 by our DFT code, on a shifted 2×2×2 mesh, with the ions' part from the harmonic modes at Γ. One soft mode can dominate that part in a cell.", "known_error": "These weren't themselves checked against measurements. In 356 oxide cells both constants were a median 2% above those of a method in VASP, whose static constant erred by about 25% against measured oxides. That one was 1.6 to 1.8 times too high for five of nine films with much La or Zr, and only 0.4 to 0.6 of the four highest measured constants, those of Nb₂O₅, SrTa₂O₆, LaLuO₃ and a bismuth borate.", "electronic_dielectric_constant": 3.88, "static_dielectric_constant": 16.5, "mean_born_charges_e": {"Al": 2.92, "Hf": 4.86, "O": -2.33, "Y": 3.82, "Zr": 4.82}}, "run_times": ["r²SCAN+rVV10 relaxation, perturbation theory with a field and Allen–Feldman sums in our DFT code (101 atoms): 614 s on 16 vCPUs (AMD EPYC)."]}